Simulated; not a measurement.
{"formula": "Na2Li2PaSe4", "space_group": "C2/m", "property": "relaxed structure and formation energy", "method": {"name": "r²SCAN", "program": "dft", "known_error": "On compounds of Pa to Cm in our tests, with or without rVV10, it missed over 50 measured formation enthalpies by 0.07 to 0.08 eV per atom and 147 volumes by 2.2% on average. Its competing phases and elements may have used any of our builds. Put on one zero, their energies agreed within 0.13 meV per atom in nine of ten, but about one magnetic run in fifty ended in another state."}, "notes": ["A learned potential took the relaxation's first steps, and DFT finished it. No distortion of lower symmetry was looked for, except any that an order of spins or orbitals brings, so the crystal may be unstable against one.", "The values with spin–orbit coupling rest on a further run, with no atom moved and the spins started along c. All the others leave it out. With Pa to Cm we haven't tested the coupling's effect on the formation energy against measurement, and it can differ much between functionals and between programs.", "The hull is built from a list of measured and predicted phases of these elements, in the same method. Most of those were relaxed by a learned potential and then loosely by DFT, which in a few left the potential's cell as it was.", "In our tests the cohesive energies of Th to Cm missed by up to 1 eV per atom.", "A label such as Se1 counts that element's sites, in the structure's order.", "The formation energy is relative to bcc Na, bcc Li, tetragonal Pa and trigonal Se.", "Our list of phases has no other structure of this formula, so none was compared.", "Few compounds of Pa have been made, so a missing competing phase is likelier than usual.", "A partly filled 5f shell has several states in r²SCAN, and a calculation can end in one that is up to 0.1 eV per atom above the lowest, with another gap and another ranking of the magnetic orders.", "The moments on protactinium are the spins alone, without the orbital moment, which opposes the spin and is usually as large or larger. The real moments on protactinium, and their order, may be quite different, or they may vanish.", "Protactinium has no stable isotope, so this crystal is radioactive.", "With spin–orbit coupling a gap in r²SCAN is usually too narrow, so it needn't be nearer the real one than the gap without.", "r²SCAN can choose the wrong magnetic order, or give one to a crystal that really has none."], "caution": "Some of these results are doubtful; see the notes after them.", "values": {"formation_energy_eV_per_atom": -1.491, "energy_above_hull_meV_per_atom": 58, "cohesive_energy_eV_per_atom": 3.91, "band_gap_eV": 0.68, "gap_is_direct": false, "least_direct_gap_eV": 0.72, "density_g_per_cm3": 4.55, "volume_Å3_per_atom": 24.58, "magnetic_order": "ferromagnetic", "kind_of_order_is_decided_in_this_method": false, "net_moment_μB_per_formula_unit": 1.0, "formation_energy_with_spin_orbit_eV_per_atom": -1.49, "band_gap_with_spin_orbit_eV": 0.56, "dimensions_of_bonding": 3, "is_polar": false, "nearest_neighbours_Å": {"Li–Se": 2.54, "Pa–Se": 2.87, "Na–Se": 2.98}, "neighbours": {"Na": "5 Se (2 at 2.98, 2 at 3.12 and 1 at 3.24 Å) [NaSe₅ square pyramid]", "Li": "4 Se (1 at 2.54, 2 at 2.57 and 1 at 2.58 Å) [LiSe₄ tetrahedron, angles 106 to 114°]", "Pa": "6 Se (4 at 2.87 and 2 at 2.88 Å) [PaSe₆ octahedron, angles 87 to 93°]", "Se1": "3 Li (2 at 2.57 and 1 at 2.58 Å), 1 Pa at 2.88 Å and 3 Na (2 at 2.98 and 1 at 3.24 Å)", "Se2": "1 Li at 2.54 Å, 2 Pa at 2.87 Å and 2 Na at 3.12 Å"}, "shortest_distances_of_other_pairs_Å": {"Li–Li": 2.91, "Na–Li": 3.39, "Li–Pa": 3.55, "Na–Pa": 3.73, "Na–Na": 3.95}, "lowest_mixture_of_other_formulas": [{"formula": "Na2PaSe3", "space_group": "C2/m", "share_of_atoms": 0.667, "formation_energy_eV_per_atom": -1.61, "structure_is_from": "OQMD"}, {"formula": "Li2Se", "space_group": "Fm-3m", "share_of_atoms": 0.333, "formation_energy_eV_per_atom": -1.429, "structure_is_from": "the Materials Project"}], "energy_above_that_mixture_meV_per_atom": 58}, "structure": {"cell": {"a": 15.439, "b": 4.185, "c": 7.779, "beta": 118.32}, "sites": [["Na", "4i", 0.1532, 0, 0.5416], ["Li", "4i", 0.32, 0, 0.0221], ["Pa", "2a", 0, 0, 0], ["Se", "4i", 0.2119, 0, 0.1926], ["Se", "4i", 0.4962, 0, 0.7433]], "relaxed_in": "r²SCAN", "before_relaxation": {"source": "a calculated one from the Alexandria database", "space_group": "C2/m", "cell": {"a": 15.445, "b": 4.178, "c": 7.778, "beta": 117.59}, "sites": [["Na", "4i", 0.1514, 0, 0.5434], ["Li", "4i", 0.3204, 0, 0.0212], ["Pa", "2a", 0, 0, 0], ["Se", "4i", 0.2106, 0, 0.1926], ["Se", "4i", 0.4974, 0, 0.7441]]}}, "notes_on_the_results": {"notes": ["Another state ties with parallel spins, which are shown by convention.", "The lowest orders that were compared lie within 1 meV per magnetic atom of each other, so in this method the crystal would order only below about 10 K, if at all, unless other pairs of spins couple more strongly.", "Through its 5 Se, Na shares a face with 1 Pa, edges with 4 Na and 1 Li, and corners with 9 Li and 4 Pa. Through its 4 Se, Li shares edges with 1 Na, 2 Li and 2 Pa, and corners with 9 Na, 2 Li (Li–Se–Li 109°) and 1 Pa. Through its 6 Se, Pa shares faces with 2 Na, edges with 4 Li and 2 Pa, and corners with 8 Na and 2 Li.", "The magnetic order is undecided, since the lowest states are too close to rank with confidence.", "The band gap is indirect, from the zone-boundary point k = (0.5, 0.5, −0.5) to a point near k = (0, 0.29, 0). Both edges of the gap belong to the majority spin. The least direct gap within one spin lies at a point near k = (0, 0.35, 0). r²SCAN puts the filled 5f levels of protactinium too high and the empty ones too low, so the real gap may be much wider than r²SCAN's. Here k is in the reciprocal axes of the conventional cell.", "Spin–orbit coupling changes the gap by at most a third, and on average narrows the direct gaps by under a third of the least one, so the bands are taken not to be inverted by it."]}, "run_times": {"relaxation_and_ground_state": ["The learned potential PET-MAD, first guess at the structure, which DFT may not use (9 atoms): 10 s on 4 vCPUs (Intel Xeon).", "r²SCAN single point, 2 runs (9 atoms): 11 s (225 k-points, light settings) and 12 s (48 k-points, spin-polarised) on 4 vCPUs (Intel Xeon).", "r²SCAN single point, 2 runs (18 atoms, 120 k-points, spin-polarised, light settings): 33 to 42 s each on 16 vCPUs (Intel Xeon).", "r²SCAN relaxation, 4 runs (spin-polarised): from 4.5 min (9 atoms, 200 k-points, 9 steps) to 7.0 min (9 atoms, 480 k-points, 7 steps) on 16 vCPUs (Intel Xeon), summing to 22 min.", "r²SCAN single point, 11 runs (spin-polarised): from 18 s (9 atoms, 225 k-points, light settings) to 96 s (18 atoms, 240 k-points) on 16 vCPUs (Intel Xeon), summing to 7.8 min.", "r²SCAN single point with band energies, 3 runs (9 atoms, 480 k-points, spin-polarised): from 38 s (bands at 35 k-points) to 40 s (bands at 148 k-points) on 16 vCPUs (Intel Xeon), summing to 1.9 min.", "r²SCAN single point with band energies (9 atoms, 60 k-points, bands at 21 k-points, spin-polarised): 68 s on 4 vCPUs (Intel Xeon).", "r²SCAN+SOC single point with band energies, 2 runs (9 atoms, 60 k-points): 13 s (with a search for the band edges over many further k-points) and 37 s (bands at 21 k-points) on 16 vCPUs.", "Together these used 9.2 vCPU-hours."]}}